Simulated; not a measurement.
{"formula": "CaAu3AlSn", "space_group": "C2/c", "property": "electric field gradients and quadrupole couplings", "method": {"name": "r²SCAN", "program": "dft", "known_error": "These runs use's own PAW data, which differ from the ground state's."}, "notes": ["The gradients are for atoms at rest. Vzz is the tensor's principal value of largest size. A coupling is the size of eQVzz/h, for the isotope's tabulated quadrupole moment Q (Stone, IAEA, INDC(NDS)-0833, 2021). A site's number counts its element's sites in the structure's order.", "Spin–orbit coupling is left out, which can move the gradients at and beside Au and Sn. In our tests it moved some heavy elements' by next to nothing, and Bi's in Bi₂Se₃ by over half."], "caution": "Some of these results are doubtful; see the notes after them.", "values": {"sites": {"Ca": {"Vzz_1e21_V_per_m2": 1.65, "asymmetry": 0.2, "isotope": "43Ca", "quadrupole_coupling_size_MHz": 1.63, "highest_NQR_line_MHz": 0.348}, "Au1": {"Vzz_1e21_V_per_m2": 26.9, "asymmetry": 0.48, "Vzz_axis": "at 90° to its shortest bond (to Al)", "isotope": "197Au", "quadrupole_coupling_size_MHz": 356, "highest_NQR_line_MHz": 185}, "Au2": {"Vzz_1e21_V_per_m2": -15.5, "asymmetry": 0.62, "Vzz_axis": "at 37° to its shortest bond (to Al)", "isotope": "197Au", "quadrupole_coupling_size_MHz": 205, "highest_NQR_line_MHz": 109}, "Al": {"Vzz_1e21_V_per_m2": -0.6, "asymmetry": 0.91, "isotope": "27Al", "quadrupole_coupling_size_MHz": 2.13, "highest_NQR_line_MHz": 0.573}, "Sn": {"Vzz_1e21_V_per_m2": 21.5, "asymmetry": 0.22}}}, "structure": {"cell": {"a": 6.49, "b": 14.207, "c": 5.967, "beta": 108.5}, "sites": [["Ca", "4e", 0, 0.2296, 0.25], ["Au", "4e", 0, 0.8047, 0.25], ["Au", "8f", 0.2137, 0.4257, 0.4223], ["Al", "4e", 0, 0.9864, 0.25], ["Sn", "4e", 0, 0.6119, 0.25]], "relaxed_in": "r²SCAN", "starting_structure": "a calculated one from the Alexandria database"}, "ground_state": {"method": "r²SCAN", "program": "dft", "energy_above_hull_meV_per_atom": 112, "magnetic_order": "none"}, "notes_on_the_results": {"notes": ["By Löwdin's projections in the DFT code, Au1's d orbitals hold 9.70 electrons, and dxy + dx²−y² − (dxz + dyz)/2 − dz² is −0.05, with z along the axis of Vzz; Au2's d orbitals hold 9.63 electrons, and dxy + dx²−y² − (dxz + dyz)/2 − dz² is +0.04, with z along the axis of Vzz. These counts move charge from anions to cations, so they compare only between sites with like neighbours, and to about 0.03 electron. A positive imbalance makes Vzz more positive, but uneven p orbitals, which aren't counted, often outweigh it.", "The gradient at Au1 and Au2 is less sure than the known error says. Those of linear gold(I) were 11 to 38% too small, and those of square-planar gold(III) up to 1.9 mm/s off, most of all where the measured one is near zero.", "At Ca, Al and Sn, a coarser mesh of k-points may change the gradient by up to a quarter, or by 0.04 × 10²¹ V/m² where it is small.", "Where the asymmetry is near 1, Vzz's sign and axis say little."]}, "run_times": {"this_property": ["r²SCAN single point with electric field gradients (12 atoms, 864 k-points): 43 s on 16 vCPUs (Intel Xeon).", "r²SCAN single point with electric field gradients on a coarser k-mesh as a check (12 atoms, 336 k-points): 1.9 min on 4 vCPUs (Intel Xeon).", "r²SCAN single point (12 atoms, 336 k-points): 25 s on 16 vCPUs (Intel Xeon).", "Together these used 26 vCPU-minutes."]}}